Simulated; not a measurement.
{"formula": "Y2Co2B2CN", "space_group": "P4mm", "property": "orbital make-up of the electronic states", "method": {"name": "r²SCAN, with Löwdin's projections of the states", "program": "our DFT code", "known_error": "In our tests on 61 crystals, our DFT code and VASP agreed within 0.05 eV on a centre and 1 point on a share nine times in ten, but another choice of orbitals often changes a share by 10 to 60% of itself, and typically moves a centre by 0.1 eV, or by 0.3 for an early metal's d and 0.7 for a metal's p."}, "notes": ["Our DFT code projects the states on free atoms' orbitals, made orthogonal by Löwdin's method, and our own script averages over energy, so counts and shares are approximate.", "A shell's centre is the mean energy of the middle 80% of its filled states, over all its element's atoms, and its marks are the means around their 10% and 90% points. Its count includes its share of the bonds, so a formally empty shell has one too.", "What a shell has below the lowest energy that is counted, as in the 2s bands of N, O and F, is left out, so its count can be short.", "Energies are from the Fermi level, and states are counted down to −12 eV. A shell may have gaps between its marks, so its centre is a mean and needn't be a level. Weight in a distant band can pull a mark far out, and the centre too.", "Densities of states are of both spins, and are converged to about 5%, except beside narrow peaks and in dips. Those at the Fermi level are averaged over about 0.1 eV, so beside a steep edge they take in its tail.", "The rest of the states lies in shells that aren't named, such as most elements' outer s, or in no orbital, as between the atoms. Most metals' empty p shells aren't projected on, so their neighbours' counts and shares take in part of that weight.", "The d shell of Y is wide enough to take in part of the neighbours' states, so its weight in the filled states and at the Fermi level can be too high.", "The remaining notes are on the crystal's structure and ground state.", "r²SCAN can give a metal moments that are too large, or that the real one lacks, and can choose the wrong order."], "values": {"filled_shells": {"Y 4d": {"electrons_per_atom": 1.8, "centre_eV": -3.36, "lower_mark_eV": -8.2, "upper_mark_eV": -0.8}, "Co 3d": {"electrons_per_atom": 7.8, "centre_eV": -1.9, "lower_mark_eV": -4.2, "upper_mark_eV": -0.6}, "B 2p": {"electrons_per_atom": 2.4, "centre_eV": -4.21, "lower_mark_eV": -7.3, "upper_mark_eV": -1.5}, "C 2p": {"electrons_per_atom": 3.3, "centre_eV": -2.63, "lower_mark_eV": -5.3, "upper_mark_eV": -0.6}, "N 2p": {"electrons_per_atom": 4.1, "centre_eV": -4.23, "lower_mark_eV": -6.6, "upper_mark_eV": -1.7}}, "states_at_the_fermi_level_per_eV_per_atom": 0.42, "mean_states_per_eV_per_atom_in_ranges_from_the_fermi_level": {"−1.5 to 0 eV": 0.78, "−0.3 to 0 eV": 0.43, "0 to 0.3 eV": 0.4, "0 to 1.5 eV": 0.32}, "shares_at_the_fermi_level_percent": {"Co 3d": 65, "Y 4d": 11, "C 2p": 9, "B 2p": 8, "N 2p": 2, "the rest": 5}, "states_at_the_fermi_level_per_eV_per_atom_of_its_element": {"Y 4d": 0.18, "Co 3d": 1.1, "B 2p": 0.14, "C 2p": 0.29, "N 2p": 0.075}}, "structure": {"cell": {"a": 3.502, "c": 7.563}, "sites": [["Y", "1a", 0, 0, 0], ["Y", "1b", 0.5, 0.5, 0.3305], ["Co", "2c", 0.5, 0, 0.6713], ["B", "1a", 0, 0, 0.5222], ["B", "1b", 0.5, 0.5, 0.8201], ["C", "1a", 0, 0, 0.3202], ["N", "1b", 0.5, 0.5, 0.0158]], "relaxed_in": "r²SCAN", "starting_structure": "a calculated one from the Open Quantum Materials Database"}, "ground_state": {"method": "r²SCAN", "program": "our DFT code", "energy_above_hull_meV_per_atom": 35, "magnetic_order": "antiferromagnetic"}, "notes_on_the_results": {"notes": ["Within 1.5 eV of the Fermi level the density of states, per eV and atom and averaged over about 0.1 eV, is highest (1.16) at −1.35 eV. It stays above half of that from −2.68 to −0.48 eV, which reaches beyond those 1.5 eV. Within 1.5 eV of the Fermi level it is lowest (0.15) at +0.50 eV."]}, "run_times": {"this_property": ["Our DFT code, r²SCAN single point with density of states (16 atoms, 300 k-points, 1,805-point k-mesh for the density of states, spin-polarised): 51 s on 16 vCPUs (AMD EPYC)."]}}